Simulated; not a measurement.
{"formula": "Tl4CaCdO8", "space_group": "R3m", "property": "band gap", "method": {"name": "HSE06, without phonons or spin–orbit coupling, but for the values that name the coupling", "program": "dft", "known_error": "In our tests on 31 oxides and halides of Zn, Cd, Ga, In, Ge, Sn or Sb, HSE06's gap was nearly always narrower than the measured one, by 0.55 eV on average."}, "notes": ["The change that spin–orbit coupling makes to the gap is from HSE06 made self-consistent with it."], "caution": "The crystal's structure or ground state is in some doubt; see the notes after the results.", "values": {"band_gap_eV": 0.45, "gap_type": "direct", "valence_top_at": "Γ", "conduction_bottom_at": "Γ", "least_direct_gap_eV": 0.45, "band_gap_with_spin_orbit_eV": 0.43, "least_direct_gap_with_spin_orbit_eV": 0.43}, "structure": {"cell": {"a": 6.755, "c": 16.36}, "sites": [["Tl", "3a", 0, 0, 0], ["Tl", "9b", 0.1638, 0.8362, 0.4544], ["Ca", "3a", 0, 0, 0.2421], ["Cd", "3a", 0, 0, 0.618], ["O", "3a", 0, 0, 0.379], ["O", "3a", 0, 0, 0.8643], ["O", "9b", 0.155, 0.845, 0.7078], ["O", "9b", 0.18, 0.82, 0.1969]], "relaxed_in": "r²SCAN", "starting_structure": "a calculated one from the Alexandria database"}, "ground_state": {"method": "r²SCAN", "program": "dft", "energy_above_hull_meV_per_atom": 33, "band_gap_eV": 0.0, "band_gap_with_spin_orbit_eV": 0.0, "magnetic_order": "none"}, "notes_on_the_results": {"notes": ["The remaining notes are on the crystal's structure and ground state.", "The ground state's bands, in r²SCAN, touch or overlap only slightly, and that functional can close a real gap.", "Spin–orbit coupling takes the ground state's density of states at the Fermi level from 0.05 to 0.00 per eV per atom."]}, "run_times": {"this_property": ["HSE06 single point with band energies, 2 runs (14 atoms, 4×4×4 k-mesh): 65 s (bands at 3 k-points) and 71 s (bands at 2 k-points) on 16 vCPUs (Intel Xeon).", "HSE06+SOC single point with band energies, 2 runs (14 atoms, 4×4×4 k-mesh): 4.0 min (bands at 1 k-point) and 4.3 min (bands at 3 k-points) on 32 vCPUs (Intel Xeon).", "Together these used 5.0 vCPU-hours."]}}